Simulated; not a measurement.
{"formula": "ZrTa3Nb4", "space_group": "P4/mmm", "property": "relaxed structure and formation energy", "method": {"name": "r²SCAN", "program": "dft", "known_error": "On alloys and other crystals with few anions or none in our tests, it missed measured formation enthalpies by 0.05 eV per atom and volumes by 1.5% on average. Its competing phases and elements may have used any of our builds. Put on one zero, their energies agreed within 0.13 meV per atom in nine of ten, but about one magnetic run in fifty ended in another state."}, "notes": ["A learned potential took the relaxation's first steps, and DFT finished it. No distortion of lower symmetry was looked for, except any that an order of spins or orbitals brings, so the crystal may be unstable against one.", "The values with spin–orbit coupling rest on a further run, with no atom moved. All the others leave it out.", "The hull is built from a list of measured and predicted phases of these elements, in the same method. Most of those were relaxed by a learned potential and then loosely by DFT, which in a few left the potential's cell as it was.", "In our tests the cohesive energies of 22 transition metals missed by 0.4 eV per atom on average, and a compound carries its elements' errors in proportion.", "The states at the Fermi level are averaged over about 0.1 eV.", "A label such as Ta1 counts that element's sites, in the structure's order.", "The formation energy is relative to ω-Zr (lower in r²SCAN than its usual form), bcc Ta and bcc Nb.", "Our list of phases has no other structure of this formula, so none was compared."], "structure": {"cell": {"a": 4.703, "c": 6.709}, "sites": [["Zr", "1a", 0, 0, 0], ["Ta", "1b", 0, 0, 0.5], ["Ta", "1c", 0.5, 0.5, 0], ["Ta", "1d", 0.5, 0.5, 0.5], ["Nb", "4i", 0, 0.5, 0.2587]], "relaxed_in": "r²SCAN", "before_relaxation": {"source": "a calculated one from the Alexandria database", "space_group": "P4/mmm", "cell": {"a": 4.718, "c": 6.743}, "sites": [["Zr", "1a", 0, 0, 0], ["Ta", "1b", 0, 0, 0.5], ["Ta", "1c", 0.5, 0.5, 0], ["Ta", "1d", 0.5, 0.5, 0.5], ["Nb", "4i", 0, 0.5, 0.2589]]}}, "values": {"formation_energy_eV_per_atom": 0.054, "energy_above_hull_meV_per_atom": 58, "cohesive_energy_eV_per_atom": 6.86, "band_gap_eV": 0.0, "states_at_fermi_level_per_eV_per_atom": 1.53, "unenhanced_sommerfeld_coefficient_mJ_per_K2_per_mol_of_atoms": 3.6, "density_g_per_cm3": 11.25, "volume_Å3_per_atom": 18.55, "magnetic_order": "none", "formation_energy_with_spin_orbit_eV_per_atom": 0.05, "band_gap_with_spin_orbit_eV": 0.0, "states_at_fermi_level_with_spin_orbit_per_eV_per_atom": 1.53, "dimensions_of_bonding": 3, "is_polar": false, "nearest_neighbours_Å": {"Ta–Nb": 2.85, "Zr–Nb": 2.92}, "neighbours": {"Zr": "8 Nb at 2.92 Å and 6 Ta (4 at 3.33 and 2 at 3.35 Å)", "Ta1": "8 Nb at 2.85 Å, 4 Ta at 3.33 Å and 2 Zr at 3.35 Å", "Ta2": "8 Nb at 2.92 Å, 4 Zr at 3.33 Å and 2 Ta at 3.35 Å", "Ta3": "8 Nb at 2.85 Å and 6 Ta (4 at 3.33 and 2 at 3.35 Å)", "Nb": "6 Ta (4 at 2.85 and 2 at 2.92 Å), 2 Zr at 2.92 Å and 6 Nb (1 at 3.24, 4 at 3.33 and 1 at 3.47 Å)"}, "lowest_mixture_of_other_formulas": [{"formula": "Ta2Nb3", "space_group": "C2/m", "share_of_atoms": 0.833, "formation_energy_eV_per_atom": -0.005, "structure_is_by_analogy": true}, {"formula": "Zr", "share_of_atoms": 0.125}, {"formula": "Ta", "space_group": "P-42_1m", "share_of_atoms": 0.042, "formation_energy_eV_per_atom": -0.01, "lies_below_the_elements_reference": true, "structure_is_from": "the Materials Project"}], "energy_above_that_mixture_meV_per_atom": 58}, "notes_on_the_results": {"notes": ["No lower state came from starting with parallel or opposed spins."]}, "run_times": {"relaxation_and_ground_state": ["The learned potential PET-MAD, first guess at the structure, which DFT may not use (8 atoms): 14 s on 4 vCPUs (AMD EPYC).", "r²SCAN single point, 14 runs (8 atoms): from 8 s (216 k-points, light settings) to 21 s (216 k-points, spin-polarised, light settings) on 4 vCPUs (AMD EPYC), summing to 3.4 min.", "r²SCAN relaxation (8 atoms, 256 k-points, 5 steps): 15 s on 4 vCPUs (AMD EPYC).", "r²SCAN relaxation (8 atoms, 576 k-points, 4 steps): 9 s on 16 vCPUs (AMD EPYC).", "r²SCAN single point with band energies (8 atoms, 294 k-points, bands at 157 k-points): 21 s on 4 vCPUs (AMD EPYC).", "r²SCAN single point with density of states (8 atoms, 108 k-points, 864-point k-mesh for the density of states): 13 s on 4 vCPUs (AMD EPYC).", "r²SCAN+SOC single point with density of states (8 atoms, 108 k-points, 864-point k-mesh for the density of states): 14 s on 16 vCPUs (AMD EPYC).", "Together these used 24 vCPU-minutes."]}}